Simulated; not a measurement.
{"material": "amorphous Ta₇₃Hf₁₉Nb₈ oxide", "nominal_atomic_percent": {"Hf": 5.58, "Nb": 2.35, "O": 70.63, "Ta": 21.44}, "how_its_cells_were_made": "The learned potential PET-MAD-S 1.6 cooled 6 melts of about 101 atoms (starting temperature 4100 to 4500 K) at 90 to 99 K/ps, with its pressure corrected to DFT's, to 45% of their starting temperature, and then to 300 K in a few ps. VASP, in r²SCAN+rVV10 without spin, then relaxed each glass's atoms and volume at 0 K. Springs kept the hot anions from pairing. So fast a quench leaves more disorder than a real glass has, and the composition may really crystallise or unmix.", "cell": "Number 2 of 5. One cell's values scatter about the glass's.", "atoms_in_the_cell": {"Hf": 5, "Nb": 3, "O": 70, "Ta": 21}, "structure": {"method": "A learned potential's quench, last relaxed in r²SCAN+rVV10 by our DFT code.", "cubic_cell_side_angstrom": 11.008, "positions_angstrom": {"Hf": [[6.46, 0.56, 4.17], [0.67, 4.49, 10.76], [8.5, 1.08, 1.86], [8.71, 5.86, 6.15], [5.49, 0.48, 10.24]], "Nb": [[1.21, 6.06, 7.64], [7.62, 10.66, 7.08], [4.71, 2.16, 1.99]], "O": [[6.71, 3.05, 8.91], [6.95, 8.04, 0.95], [0.35, 6.19, 9.42], [6.49, 8.92, 7.15], [3.46, 10.5, 10.4], [3.99, 7.68, 9.97], [9.9, 8.08, 10.7], [10.72, 1.51, 2.79], [4.94, 10.85, 1.4], [2.03, 8.5, 0.32], [2.94, 5.52, 7.14], [10.98, 6.47, 6.29], [1.19, 0.71, 5.02], [10.56, 7.6, 3.41], [7.35, 1.22, 0.01], [5.06, 6.02, 1.0], [7.09, 4.17, 0.34], [10.87, 5.57, 1.16], [9.89, 10.97, 10.03], [1.66, 8.27, 5.1], [5.33, 6.55, 8.02], [6.62, 0.55, 8.41], [4.64, 7.72, 5.55], [1.54, 3.64, 1.72], [1.13, 10.8, 0.98], [0.87, 9.85, 9.35], [6.72, 6.31, 5.8], [2.36, 2.94, 4.26], [2.75, 9.83, 3.18], [5.31, 9.62, 4.09], [0.77, 5.11, 3.77], [3.73, 2.18, 6.59], [2.48, 5.41, 10.72], [9.32, 0.52, 6.54], [4.42, 1.49, 8.86], [6.08, 9.5, 10.0], [4.49, 1.23, 3.94], [4.11, 3.84, 2.41], [10.96, 9.32, 6.92], [9.17, 5.16, 4.37], [3.79, 5.33, 4.71], [10.28, 10.07, 4.46], [2.67, 6.35, 2.37], [5.46, 4.03, 6.75], [8.49, 1.22, 3.94], [6.53, 1.96, 2.57], [4.21, 8.52, 1.54], [1.89, 7.74, 8.11], [10.52, 2.65, 5.65], [9.56, 10.39, 1.5], [0.45, 1.25, 7.79], [6.45, 1.28, 6.09], [0.75, 2.42, 10.67], [9.32, 2.56, 0.82], [3.99, 9.36, 8.11], [9.02, 6.87, 7.99], [8.72, 9.78, 8.23], [8.43, 5.96, 1.97], [9.01, 4.19, 7.14], [9.5, 4.57, 10.05], [9.26, 2.19, 8.87], [0.73, 4.12, 8.14], [2.85, 1.23, 1.78], [3.38, 10.51, 5.84], [7.47, 10.03, 5.2], [8.75, 7.87, 5.45], [4.9, 2.22, 0.22], [6.59, 7.64, 3.38], [7.21, 10.47, 2.49], [7.5, 6.48, 10.1]], "Ta": [[4.74, 5.69, 6.41], [10.19, 5.86, 2.94], [10.51, 10.71, 8.14], [5.43, 8.34, 8.7], [2.58, 4.66, 3.43], [1.04, 1.87, 1.4], [10.67, 8.45, 5.22], [3.35, 6.74, 0.69], [5.56, 2.24, 7.62], [3.03, 10.17, 1.31], [3.34, 9.04, 4.81], [10.39, 2.95, 7.54], [2.99, 1.41, 5.16], [2.59, 8.99, 9.4], [9.39, 6.5, 9.7], [10.34, 1.04, 4.68], [8.14, 2.91, 10.3], [6.64, 8.21, 5.14], [6.02, 9.07, 2.1], [10.63, 9.77, 0.17], [6.97, 6.0, 0.84]]}}, "density": {"method": "The volume that VASP's r²SCAN+rVV10 gave after the learned potential's quench.", "known_error": "It was 4% from the measured density (root mean square) in 45 oxide glasses and dense films.", "g_per_cm3": 7.58}, "thermal_conductivity": {"method": "Calculated by the harmonic theory of Allen and Feldman, in r²SCAN+rVV10 without spin, by our plane-wave PAW DFT code. That relaxed the cell's atoms again at its volume, to 0.003 eV/Å, and found its force constants by perturbation theory, at 500 eV and Γ. They were interpolated to 4×4×4 wavevectors, with the long-ranged forces of the Born charges. A mode's diffusivity sums its couplings to the others by the heat flux, and we gave that sum's delta function a Gaussian's standard deviation of 1.1 meV, which is four spacings of the lower half of the modes. The modes have Bose–Einstein statistics, and the structure is frozen at every temperature. Anharmonicity, the long free paths of sound waves, any electrons' heat and a film's interfaces are left out.", "known_error": "It usually reads low, and it failed its check on films. For about 55 bulk oxide glasses at room temperature, it gave a median 0.8 of the measured value, and 0.65 to 1.1 for eight in ten. About a quarter of those were measured as diffusivities, which we multiplied by our own heat capacities. For 19 oxide and nitride films the median was 0.8 too, but that range was 0.5 to 1.6, and it predicted the changes between one laboratory's films no better than assuming none. In–Zn and In–Ga–Zn oxides read 0.45 to 0.75, and no oxide of Hf or Zr could be checked. Other temperatures are nearly unchecked, and the cold values can be much lower still, as Si₃N₄'s was at 100 K.", "cautions": ["Some of these results are doubtful; see the notes after them."], "at_300_k_w_per_m_k": 0.7, "along_x_y_and_z_at_300_k_w_per_m_k": [0.734, 0.668, 0.699], "by_temperature_w_per_m_k": {"100 K": 0.361, "150 K": 0.488, "200 K": 0.58, "250 K": 0.649, "300 K": 0.7, "400 K": 0.768, "500 K": 0.807, "600 K": 0.832}, "notes_on_the_results": {"cautions": ["In this cell, some interpolated modes away from Γ are imaginary, and are left out."]}}, "dielectric_response": {"method": "Perturbation theory in r²SCAN+rVV10 by our DFT code, on a shifted 2×2×2 mesh, with the ions' part from the harmonic modes at Γ. One soft mode can dominate that part in a cell.", "known_error": "These weren't themselves checked against measurements. In 356 oxide cells both constants were a median 2% above those of a method in VASP, whose static constant erred by about 25% against measured oxides. That one was 1.6 to 1.8 times too high for five of nine films with much La or Zr, and only 0.4 to 0.6 of the four highest measured constants, those of Nb₂O₅, SrTa₂O₆, LaLuO₃ and a bismuth borate.", "electronic_dielectric_constant": 4.4, "static_dielectric_constant": 19.5, "mean_born_charges_e": {"Hf": 5.35, "Nb": 5.64, "O": -2.5, "Ta": 6.26}}, "notes_on_the_results": {"remarks": ["One melt gave no relaxation. The relaxation stalled."]}, "run_times": ["r²SCAN+rVV10 relaxation, perturbation theory with a field and Allen–Feldman sums in our DFT code (99 atoms): 600 s on 16 vCPUs (AMD EPYC)."]}